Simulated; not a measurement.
{"formula": "NbC", "space_group": "Fm-3m", "property": "the elastic constants, and the bulk, shear and Young's moduli, in a hybrid", "method": {"name": "small strains in a hybrid, starting from the crystal as relaxed in HSEsol", "program": "dft", "run_in": "HSEsol", "as_run": ["The DFT code strained the relaxed crystal in HSEsol. Its stresses are corrected for a coarse k-mesh by runs of r²SCAN. r²SCAN has next to no gap there, so that correction is rough."], "in_general": "The crystal is strained slightly along each independent direction, in the hybrid that relaxed it and its own magnetic order. Each cell's atoms are relaxed on a coarse k-mesh, and r²SCAN's change of stress on a fine one corrects for that, except in a magnetic or correlated insulator, or where a strain nearly closes r²SCAN's gap. The moduli are Hill's means at 0 K. The DFT code relaxes the crystal and each strained cell's atoms, and gives the stresses. Our own scripts combine them and fit the constants."}, "caution": "Some of these results are doubtful; see the notes after them.", "structure": {"cell": {"a": 4.432}, "sites": [["Nb", "4a", 0, 0, 0], ["C", "4b", 0.5, 0.5, 0.5]], "relaxed_in": "HSEsol", "starting_structure": "a measured one from the Crystallography Open Database"}, "values": {"bulk_modulus_in_GPa": 345, "shear_modulus_in_GPa": 241, "Young's_modulus_in_GPa": 587}, "notes_on_the_results": {"notes": ["The DFT code strained the relaxed crystal in HSEsol. Its stresses are corrected for a coarse k-mesh by runs of r²SCAN. r²SCAN has next to no gap there, so that correction is rough.", "Elastic constants in GPa (atoms relaxed under strains of about 2%): C₁₁ = 775, C₁₂ = 130, C₄₄ = 199.", "A polycrystal, by Hill's mean: bulk modulus 345 GPa, shear modulus 241 GPa, Young's modulus 587 GPa, Poisson's ratio 0.22.", "With 2,744 k-points on the coarse mesh in place of 2,000, the bulk and shear moduli are 345 and 240 GPa, and single strains' stiffnesses move by up to 2%.", "Held at the hybrid's lattice and not its own, and with its atoms relaxed, r²SCAN gives a bulk modulus of 359 GPa and a shear modulus of 234 GPa."], "on_the_method": {"caveats": ["With 2,744 k-points on the coarse mesh in place of 2,000, the bulk and shear moduli are 345 and 240 GPa, and single strains' stiffnesses move by up to 2%."]}}, "run_times": {"this_calculation": ["r²SCAN relaxation in a fixed cell for the elastic constants (2 atoms, 26×26×26 k-mesh, 1 step): 13 s on 4 vCPUs (Intel Xeon).", "r²SCAN relaxation in a fixed cell for the elastic constants, 2 runs (2 atoms, 26×26×26 k-mesh, 1 step): 7 to 10 s each on 16 vCPUs (AMD EPYC).", "HSEsol relaxation in a fixed cell for the elastic constants, 2 runs (2 atoms, 2,000 k-points, 1 step): 49 to 54 s each on 16 vCPUs.", "r²SCAN single point for the elastic constants, 6 runs (2 atoms): from 4 s (2,000 k-points) to 17 s (26×26×26 k-mesh) on 4 vCPUs, summing to 41 s.", "HSEsol single point for the elastic constants, 2 runs (2 atoms, 14×14×14 k-mesh): 59 to 60 s each on 16 vCPUs.", "Together these used 67 vCPU-minutes."]}}